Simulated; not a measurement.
{"material": "Rh(001) on ThO₂(111) (fluorite structure)", "family": "metal films on oxides and halides", "design": {"metal": "Rh(001)", "substrate": "ThO2(111)"}, "interface": "Rh(001) on ThO₂(111) (fluorite structure)", "metal_structure": "fcc", "model": "A clean film on a clean face, at 0 K. It is strained to a common cell with at least six of its atoms to a layer, and never to a smaller one or a multiple of that, even where the two lattices match, so it usually meets the face at many different sites. The work of adhesion is the work to part them, or twice the metal's surface energy if that is less. The contact angle follows from it by the Young–Dupré equation.", "method": "r²SCAN+rVV10 with PAW at 450 eV, in the DFT code. The learned potential PET-MAD searched for the face's reconstruction and the film's placing, and DFT relaxed the lowest that it found, with the ceramic's lower half held and the film's outer layers rigid. There is no dipole correction. Each material's crystal and surface energy, and an insulator's band edges, were calculated once beforehand, and aren't among this design's timed runs.", "check_against_measurements": {"summary": "The work of adhesion was compared with published wetting, mostly read at second hand (Harding 1970, Ogino 1973, Li 1992, Gladkikh 2015, and others). Nearly all is of liquid drops, whose works were divided by 0.78, the median ratio of the liquids' measured tensions to the calculated surface energies. On 46 pairs, changes were 0.73 J/m² off, against 0.84 for predicting none, but changes of substrate alone were no better than predicting none, and Fe, Co and Ni on silica came out about 1 J/m² too low. So the least change is supported only for a change of metal. A single contact angle, fitted to all pairs, does better, at 0.60. Pairs that reacted in the laboratory were left out, though some are allowed here, such as Ti on MgO. The angle was not scored, and the height and the barrier are unchecked. Three pairs that were found later, on Y₂O₃ and BaTiO₃, were missed by 0.4 to 0.6 J/m², and leave those figures nearly as they are. Only 16 of the listed crystals were compared, so the rest are unchecked, as are films of Sb, Bi and compounds.", "properties": {"work of adhesion": {"bar": "missed, with an error in a change of 0.73 J/m² where at most 0.45 was allowed, and 73% of signs right where 80% were needed", "least_change_taken_as_resolved": "0.8 J/m²"}}, "failed": {"a work of adhesion's change between two substrates": "an error in a change of 0.68 J/m², against a bar of 0.45 and 0.60 for predicting no change"}}, "work_of_adhesion_J_per_m2": 1.61, "work_to_part_J_per_m2": 1.61, "work_to_part_before_sides_relax_J_per_m2": 1.83, "work_to_part_by_PET_MAD_J_per_m2": 1.1, "contact_angle_degrees": 118, "metal_surface_energy_J_per_m2": 3.08, "ceramic_surface_energy_mean_of_both_faces_J_per_m2": 1.17, "first_layer_above_highest_ceramic_atom_angstrom": 1.76, "first_layer_to_nearest_ceramic_atom": {"Rh–O": {"least_angstrom": 2.07, "mean_angstrom": 2.52}, "Rh–Th": {"least_angstrom": 2.94, "mean_angstrom": 3.19}}, "area_angstrom2": 108.1, "film_principal_strains": [0.0218, -0.0168], "angle_as_laid_between_film_shortest_in_plane_bond_and_face_shortest_repeat_degrees": 0.0, "k_mesh": [3, 2, 1], "electron_barrier_with_HSE06_edges_eV": 2.91, "ceramic_HSE06_gap_on_its_mesh_eV": 6.26, "barrier_range_over_the_middle_atoms_eV": 0.26, "barrier_definition": "The bulk's HSE06 conduction edge, lined up on the electrostatic potential at the slab's middle atoms, less the slab's r²SCAN+rVV10 Fermi level. The range is the span of those atoms' line-ups. That span is between single sites of a thin, relaxed slab, and isn't the mean's error. In 101 test designs the innermost atoms alone moved the mean by at most about 0.25 eV.", "bulk_HSE06_and_r2SCAN_edges_seconds_on_16_CPUs": 8, "structure_relaxed_by_PET_MAD": {"cell_angstrom": [[7.901, 0.0, 0.0], [0.0, 13.685, 0.0], [0.0, 0.0, 26.649]], "elements": ["O", "O", "O", "O", "O", "O", "O", "O", "Th", "Th", "Th", "Th", "Th", "Th", "Th", "Th", "O", "O", "O", "O", "O", "O", "O", "O", "O", "O", "O", "O", "O", "O", "O", "O", "Th", "Th", "Th", "Th", "Th", "Th", "Th", "Th", "O", "O", "O", "O", "O", "O", "O", "O", "O", "O", "O", "O", "O", "O", "O", "O", "Th", "Th", "Th", "Th", "Th", "Th", "Th", "Th", "O", "O", "O", "O", "O", "O", "O", "O", "Rh", "Rh", "Rh", "Rh", "Rh", "Rh", "Rh", "Rh", "Rh", "Rh", "Rh", "Rh", "Rh", "Rh", "Rh", "Rh", "Rh", "Rh", "Rh", "Rh", "Rh", "Rh", "Rh", "Rh", "Rh", "Rh", "Rh", "Rh", "Rh", "Rh", "Rh", "Rh", "Rh", "Rh", "Rh", "Rh", "Rh", "Rh", "Rh", "Rh", "Rh", "Rh", "Rh", "Rh", "Rh", "Rh", "Rh", "Rh", "Rh", "Rh", "Rh", "Rh", "Rh", "Rh", "Rh", "Rh", "Rh", "Rh", "Rh", "Rh"], "positions_angstrom": [[3.949, 9.124, 5.5], [5.924, 12.545, 5.5], [3.949, 2.282, 5.5], [5.924, 5.703, 5.5], [7.9, 9.124, 5.5], [1.974, 12.545, 5.5], [7.9, 2.282, 5.5], [1.974, 5.703, 5.5], [1.973, 7.984, 6.263], [3.948, 11.405, 6.263], [1.973, 1.142, 6.263], [3.948, 4.563, 6.263], [5.924, 7.984, 6.263], [7.899, 11.405, 6.263], [5.924, 1.142, 6.263], [7.899, 4.563, 6.263], [7.9, 6.842, 7.082], [1.974, 10.264, 7.082], [7.9, -0.0, 7.082], [1.974, 3.421, 7.082], [3.949, 6.842, 7.082], [5.924, 10.264, 7.082], [3.949, -0.0, 7.082], [5.924, 3.421, 7.082], [1.975, 7.982, 8.637], [3.95, 11.404, 8.637], [1.975, 1.14, 8.637], [3.95, 4.561, 8.637], [5.926, 7.982, 8.637], [-0.0, 11.404, 8.637], [5.926, 1.14, 8.637], [-0.0, 4.561, 8.637], [0.0, 6.842, 9.46], [1.975, 10.264, 9.46], [0.0, 0.0, 9.46], [1.975, 3.421, 9.46], [3.95, 6.842, 9.46], [5.926, 10.264, 9.46], [3.95, 0.0, 9.46], [5.926, 3.421, 9.46], [3.947, 9.096, 10.233], [5.922, 12.542, 10.285], [3.948, 2.271, 10.301], [5.911, 5.708, 10.261], [-0.003, 9.139, 10.318], [1.974, 12.541, 10.284], [-0.003, 2.298, 10.234], [1.984, 5.708, 10.263], [-0.005, 6.775, 11.827], [2.101, 10.244, 11.88], [-0.001, 0.065, 11.834], [1.949, 3.449, 11.847], [3.948, 6.862, 11.876], [5.793, 10.242, 11.88], [3.946, -0.013, 11.9], [5.946, 3.45, 11.847], [3.947, 9.081, 12.736], [5.947, 12.547, 12.735], [3.948, 2.265, 12.732], [5.923, 5.704, 12.685], [-0.004, 9.14, 12.715], [1.948, 12.548, 12.733], [-0.003, 2.305, 12.672], [1.969, 5.703, 12.685], [1.89, 7.924, 13.432], [3.946, 11.482, 13.737], [1.927, 1.198, 13.449], [3.945, 4.551, 13.366], [6.0, 7.923, 13.435], [-0.005, 11.39, 13.071], [5.966, 1.197, 13.446], [-0.004, 4.564, 13.631], [9.217, 18.246, 15.465], [9.263, 15.461, 15.42], [9.201, 12.762, 15.627], [9.214, 10.07, 15.58], [9.25, 21.047, 15.402], [6.588, 18.246, 15.466], [6.536, 15.462, 15.42], [6.6, 12.762, 15.626], [6.589, 10.069, 15.58], [6.556, 21.048, 15.401], [11.852, 18.276, 15.412], [11.85, 15.508, 15.642], [11.85, 12.814, 15.469], [11.854, 10.043, 15.508], [11.852, 21.0, 15.576], [10.514, 19.601, 17.332], [10.508, 16.917, 17.341], [10.544, 14.119, 17.392], [10.536, 11.424, 17.413], [10.539, 8.697, 17.362], [7.898, 19.702, 17.281], [7.898, 16.799, 17.304], [7.897, 14.186, 17.383], [7.898, 11.388, 17.401], [7.898, 8.668, 17.368], [5.282, 19.6, 17.334], [5.287, 16.92, 17.339], [5.251, 14.118, 17.391], [5.26, 11.424, 17.413], [5.257, 8.697, 17.362], [9.214, 18.257, 19.254], [9.214, 15.52, 19.254], [9.214, 12.783, 19.254], [9.214, 10.046, 19.254], [9.214, 20.994, 19.254], [6.581, 18.257, 19.254], [6.581, 15.52, 19.254], [6.581, 12.783, 19.254], [6.581, 10.046, 19.254], [6.581, 20.994, 19.254], [11.848, 18.257, 19.254], [11.848, 15.52, 19.254], [11.848, 12.783, 19.254], [11.848, 10.046, 19.254], [11.848, 20.994, 19.254], [10.531, 19.626, 21.149], [10.531, 16.888, 21.149], [10.531, 14.152, 21.149], [10.531, 11.414, 21.149], [10.531, 8.678, 21.149], [7.897, 19.626, 21.149], [7.897, 16.888, 21.149], [7.897, 14.152, 21.149], [7.897, 11.414, 21.149], [7.897, 8.678, 21.149], [5.264, 19.626, 21.149], [5.264, 16.888, 21.149], [5.264, 14.152, 21.149], [5.264, 11.414, 21.149], [5.264, 8.678, 21.149]]}, "structure_relaxed_by_DFT": {"cell_angstrom": [[7.901, 0.0, 0.0], [0.0, 13.685, 0.0], [0.0, 0.0, 26.649]], "elements": ["O", "O", "O", "O", "O", "O", "O", "O", "Th", "Th", "Th", "Th", "Th", "Th", "Th", "Th", "O", "O", "O", "O", "O", "O", "O", "O", "O", "O", "O", "O", "O", "O", "O", "O", "Th", "Th", "Th", "Th", "Th", "Th", "Th", "Th", "O", "O", "O", "O", "O", "O", "O", "O", "O", "O", "O", "O", "O", "O", "O", "O", "Th", "Th", "Th", "Th", "Th", "Th", "Th", "Th", "O", "O", "O", "O", "O", "O", "O", "O", "Rh", "Rh", "Rh", "Rh", "Rh", "Rh", "Rh", "Rh", "Rh", "Rh", "Rh", "Rh", "Rh", "Rh", "Rh", "Rh", "Rh", "Rh", "Rh", "Rh", "Rh", "Rh", "Rh", "Rh", "Rh", "Rh", "Rh", "Rh", "Rh", "Rh", "Rh", "Rh", "Rh", "Rh", "Rh", "Rh", "Rh", "Rh", "Rh", "Rh", "Rh", "Rh", "Rh", "Rh", "Rh", "Rh", "Rh", "Rh", "Rh", "Rh", "Rh", "Rh", "Rh", "Rh", "Rh", "Rh", "Rh", "Rh", "Rh", "Rh"], "positions_angstrom": [[3.949, 9.124, 5.5], [5.924, 12.545, 5.5], [3.949, 2.282, 5.5], [5.924, 5.703, 5.5], [7.9, 9.124, 5.5], [1.974, 12.545, 5.5], [7.9, 2.282, 5.5], [1.974, 5.703, 5.5], [1.973, 7.984, 6.263], [3.948, 11.405, 6.263], [1.973, 1.142, 6.263], [3.948, 4.563, 6.263], [5.924, 7.984, 6.263], [7.899, 11.405, 6.263], [5.924, 1.142, 6.263], [7.899, 4.563, 6.263], [7.9, 6.842, 7.082], [1.974, 10.264, 7.082], [7.9, -0.0, 7.082], [1.974, 3.421, 7.082], [3.949, 6.842, 7.082], [5.924, 10.264, 7.082], [3.949, -0.0, 7.082], [5.924, 3.421, 7.082], [1.975, 7.982, 8.637], [3.95, 11.404, 8.637], [1.975, 1.14, 8.637], [3.95, 4.561, 8.637], [5.926, 7.982, 8.637], [-0.0, 11.404, 8.637], [5.926, 1.14, 8.637], [-0.0, 4.561, 8.637], [0.0, 6.842, 9.46], [1.975, 10.264, 9.46], [0.0, 0.0, 9.46], [1.975, 3.421, 9.46], [3.95, 6.842, 9.46], [5.926, 10.264, 9.46], [3.95, 0.0, 9.46], [5.926, 3.421, 9.46], [3.951, 9.102, 10.259], [5.929, 12.54, 10.287], [3.953, 2.274, 10.306], [5.914, 5.709, 10.267], [0.0, 9.133, 10.314], [1.972, 12.54, 10.287], [0.001, 2.289, 10.246], [1.989, 5.709, 10.265], [0.002, 6.765, 11.843], [2.08, 10.251, 11.887], [0.001, 0.046, 11.854], [1.944, 3.457, 11.851], [3.955, 6.854, 11.881], [5.823, 10.251, 11.887], [3.951, -0.023, 11.895], [5.965, 3.46, 11.854], [3.952, 9.089, 12.696], [5.954, 12.547, 12.705], [3.952, 2.267, 12.705], [5.928, 5.704, 12.664], [0.002, 9.138, 12.696], [1.949, 12.547, 12.705], [0.002, 2.301, 12.648], [1.985, 5.705, 12.658], [1.915, 7.927, 13.426], [3.951, 11.466, 13.744], [1.938, 1.202, 13.43], [3.955, 4.548, 13.359], [5.989, 7.927, 13.428], [0.001, 11.384, 13.168], [5.966, 1.202, 13.429], [0.016, 4.543, 13.694], [9.219, 18.246, 15.441], [9.252, 15.442, 15.414], [9.206, 12.767, 15.624], [9.211, 10.056, 15.578], [9.227, 21.046, 15.402], [6.561, 18.246, 15.459], [6.548, 15.443, 15.415], [6.592, 12.767, 15.625], [6.587, 10.057, 15.578], [6.571, 21.047, 15.404], [11.843, 18.267, 15.426], [11.85, 15.516, 15.643], [11.85, 12.818, 15.453], [11.85, 10.041, 15.476], [11.85, 21.004, 15.581], [10.514, 19.603, 17.324], [10.505, 16.918, 17.328], [10.543, 14.114, 17.384], [10.539, 11.42, 17.398], [10.54, 8.694, 17.356], [7.898, 19.681, 17.294], [7.898, 16.825, 17.318], [7.899, 14.21, 17.372], [7.899, 11.384, 17.394], [7.899, 8.654, 17.366], [5.28, 19.604, 17.327], [5.288, 16.915, 17.333], [5.255, 14.114, 17.384], [5.259, 11.42, 17.398], [5.257, 8.695, 17.357], [9.216, 18.255, 19.248], [9.216, 15.518, 19.248], [9.216, 12.781, 19.248], [9.216, 10.044, 19.248], [9.216, 20.992, 19.248], [6.582, 18.255, 19.248], [6.582, 15.518, 19.248], [6.582, 12.781, 19.248], [6.582, 10.044, 19.248], [6.582, 20.992, 19.248], [11.849, 18.255, 19.248], [11.849, 15.518, 19.248], [11.849, 12.781, 19.248], [11.849, 10.044, 19.248], [11.849, 20.992, 19.248], [10.532, 19.624, 21.142], [10.532, 16.887, 21.142], [10.532, 14.15, 21.142], [10.532, 11.413, 21.142], [10.532, 8.676, 21.142], [7.899, 19.624, 21.142], [7.899, 16.887, 21.142], [7.899, 14.15, 21.142], [7.899, 11.413, 21.142], [7.899, 8.676, 21.142], [5.265, 19.624, 21.142], [5.265, 16.887, 21.142], [5.265, 14.15, 21.142], [5.265, 11.413, 21.142], [5.265, 8.676, 21.142]]}, "notes_on_the_results": {"warnings": ["The ceramic's highest atom, from which the height is taken, is one O that stands 0.32 Å higher than the top of the bare face. It needn't have risen alone."]}, "run_times": ["search of a film's placings with PET-MAD (132 atoms): 109 s on 16 vCPUs (AMD EPYC).", "r²SCAN+rVV10 relaxation of a slab, 5 runs (60 to 132 atoms): 28 to 421 s each on 16 vCPUs (AMD EPYC, Intel Xeon).", "r²SCAN+rVV10 levels of a slab (132 atoms): 206 s on 16 vCPUs (AMD EPYC)."]}